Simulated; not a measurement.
{"formula": "CsK2Yb(PO4)2", "space_group": "P-3m1", "property": "lattice thermal conductivity", "of": {"temperature_K": 300}, "method": {"name": "the phonons' Boltzmann equation with three-phonon, four-phonon and isotope scattering but none by spins, and wave-like tunnelling between branches, on forces from r²SCAN", "program": "The DFT code, phono3py 4.13 and FourPhonon 1.3, with our own scripts for the force constants", "known_error": "In our tests near 300 K, some in PBEsol, crystals that were too anharmonic for this method or had imaginary modes came out at 0.3 to 4 times the measured value."}, "notes": ["The forces are those of the ferromagnetic state that was calculated, at 0 K. Heat that the spins carry is left out, and so is their scattering of phonons. That scattering would lower the lattice's part, above all where the spins are disordered. In our test at 300 K, MnF₂, MnO and MnTe, and NiO and Fe₂O₃ with a U, came out at 0.7 to 1.4 times their measured conductivities, but Cr₂O₃ at 3.4 times.", "An element's sites are numbered in the order in which the structure lists them.", "Wavevectors q are in the reciprocal axes of the conventional cell.", "The values leave out spin–orbit coupling.", "The remaining notes are on the crystal's structure and ground state.", "r²SCAN binds trivalent Yb too weakly, by about 0.6 eV for each Yb atom beyond its usual error, and divalent YbCl₂ by 0.4, in our tests against measurement. It also puts Yb's filled 4f levels too high, which narrows the gap of a compound of divalent Yb or closes it.", "Beside the open 4f shell of trivalent Ce, Eu or Yb, the gap in r²SCAN usually opens at the 4f levels, and was 4 to 8 times too narrow in our tests on five oxides.", "With spin–orbit coupling a gap in r²SCAN is usually too narrow, so it needn't be nearer the real one than the gap without.", "r²SCAN can choose the wrong magnetic order, or give one to a crystal that really has none."], "caution": "Some of these results are doubtful; see the notes after them.", "values": {"conductivity_W_per_m_K": null}, "structure": {"cell": {"a": 5.64, "c": 7.903}, "sites": [["Cs", "1a", 0, 0, 0], ["K", "2d", "1/3", "2/3", 0.2579], ["Yb", "1b", 0, 0, 0.5], ["P", "2d", "1/3", "2/3", 0.7296], ["O", "2d", "1/3", "2/3", 0.9209], ["O", "6i", 0.1845, 0.8155, 0.6607]], "relaxed_in": "r²SCAN", "starting_structure": "a measured one from the Crystallography Open Database"}, "ground_state": {"method": "r²SCAN", "program": "dft", "energy_above_hull_meV_per_atom": 0, "magnetic_order": "ferromagnetic", "kind_of_order_is_decided_in_this_method": false}, "notes_on_the_results": {"notes": ["The conductivity isn't settled, since the calculation gives its phonons a mean width of 8.5% of their frequencies, which is too wide for the method, whose limit is 8%. That width may be the method's error, since the crystal has stiff bonds, with phonons up to 1158 cm⁻¹, and where such bonds swing, as in a molecular ion, this method can overstate four-phonon scattering. Without four-phonon scattering, whose calculated rates are unsure once they are so high, the mean width would be 3.9%. The fitted force constants give no imaginary phonon.", "The solution itself came to 1.09 W/(m K), as a mean over directions. That and the figures below may be far off, and count as no values. In our tests, crystals that were too anharmonic mostly came out at 0.4 to 0.9 times their measured conductivities, but CuI at 4 times. The force constants were fitted to the forces in 86 randomly displaced supercells, with Born charges found by perturbation theory with PBEsol+U, on the crystal as relaxed in that, with a U of 5.4 eV on Yb.", "By direction, the solution came to 1.22 W/(m K) in the plane of a and b, and 0.82 along c.", "The heat capacity is 1.96 MJ/(m³ K). In displacements as large as classical thermal motion's, the cubic forces are 14% of the harmonic ones. The strongest bonds set that figure, which says little of a loosely held atom. Over all the modes, most of which carry little heat, the phonons' widths are on average 8.5% of their frequencies, and would be 3.9% without four-phonon scattering. Four-phonon collisions make 38% of the scattering of those that carry the heat.", "Half of the heat is carried by phonons below 42 cm⁻¹, and nine tenths below 229, in a spectrum that reaches 1158 and whose widest gap runs from 589 to 968. Half is carried by free paths of over 9.8 nm, in modes that hold 0.31% of the heat capacity. Half is carried by phonons that are faster than 2.6 km/s, and half by those that live longer than 3.6 ps. These medians follow whichever modes still carry the heat, so more scattering can raise them.", "By frequency, in steps of 50 cm⁻¹ from zero, the shares of the heat are 59, 15, 9, 5, 5, 1, 0 and 2%, with 5% above 400. By branch, counted from the lowest at each wavevector, the first 6 carry 21, 23, 18, 2, 4 and 2%, and the other 36 together 30%.", "These are the 8 modes with the largest shares of the heat on this mesh of 567 wavevectors, each with its number of equivalent wavevectors, its frequency, speed and lifetime, and their joint share: branch 3 at q = (1/9, 0, 0), ×6, 42 cm⁻¹, 4.8 km/s, 8.9 ps, 11.0%; branch 2 at q = (1/9, 0, 0), ×6, 26 cm⁻¹, 3.2 km/s, 19 ps, 10.4%; branch 1 at q = (1/9, 0, 0), ×6, 21 cm⁻¹, 2.8 km/s, 20 ps, 8.0%; branch 2 at q = (0, 1/9, 1/7), ×6, 26 cm⁻¹, 2.6 km/s, 14 ps, 4.0%; branch 1 at q = (1/9, 0, 1/7), ×6, 25 cm⁻¹, 2.7 km/s, 11 ps, 3.6%; branch 2 at q = (0, 0, 1/7), ×2, 17 cm⁻¹, 2.7 km/s, 29 ps, 3.0%; branch 1 at q = (0, 0, 1/7), ×2, 17 cm⁻¹, 2.7 km/s, 29 ps, 3.0%; branch 1 at q = (0, 1/9, 1/7), ×6, 21 cm⁻¹, 1.9 km/s, 13 ps, 2.2%. The modes nearest Γ also stand for the longer waves that the mesh misses, so their shares, and those of the lowest frequencies, depend on the mesh. The four-phonon rates are sampled at random, so the lifetime and share of a mode that is scattered mostly that way can be far off.", "It would be 63% higher without four-phonon scattering, the same with one isotope of each element, and the same by relaxation times, which treat every collision as resisting the flow. Tunnelling between modes gives 33% of it, or 0.36 W/(m K), which is left out of the shares of the heat above. Our own correction for the longest sound waves, which phono3py's mesh samples poorly, gives 13% of the conductivity. In grains of 100 nm, whose walls scatter every phonon, it is 0.93 W/(m K), or 85% as much. That includes 0.36 W/(m K) of tunnelling, which was calculated again with the walls' scattering added to the modes' widths. Of the heat in those grains, tunnelling aside, half is carried below 53 cm⁻¹ and nine tenths below 244, and the lowest three branches carry 52%. With tunnelling, the conductivity within such a grain is 1.05 W/(m K) along a, 1.05 along b and 0.71 along c. Tunnelling isn't calculated again for the mean values without four-phonon scattering and with one isotope of each element, but is held at 0.36 W/(m K).", "By the fitted force constants, the lowest optical mode at Γ is 61 cm⁻¹, with 74% of its kinetic energy on O (67% on O2) and 20% on K; and the lowest mode of the waves that double the cell, at A, is 29 cm⁻¹, with 53% of its kinetic energy on O (45% on O2), 32% on Cs and 12% on K. Under 40 cm⁻¹ the fit can be off by tens of cm⁻¹, and can hide a weak instability. A mode can be low because its atoms are heavy, so these shares needn't show which atom is held most loosely.", "At 300 K its phonons are strongly damped. Heat then also shifts their frequencies, which is left out, and can change the value by a third or more. The widths and the four-phonon share may be too high, and the conductivity too low, since the crystal has stiff bonds, with phonons up to 1158 cm⁻¹, and where such bonds swing, as in a molecular ion, this method can overstate four-phonon scattering.", "A separate calculation of its harmonic spectrum, by frozen waves, found no imaginary mode at its own wavevectors.", "The remaining notes are on the crystal's structure and ground state.", "The magnetic order is undecided, since the lowest states are too close to rank with confidence.", "The gap depends on the order: in r²SCAN and on the same k-points, another state, with opposed spins and no net moment, has a gap that is 0.07 eV wider."]}, "run_times": {"this_property": ["Drawing of randomly displaced supercells: 2 s on 4 vCPUs (AMD EPYC).", "r²SCAN single point, 90 runs (spin-polarised): from 19 s (42 atoms, 2×2×2 k-mesh) to 1.9 min (70 atoms, 18 k-points) on 16 vCPUs (AMD EPYC), summing to 55 min.", "PBEsol+U single point, 5 runs (14 atoms, spin-polarised): from 8 s (36 k-points, light settings) to 38 s (240 k-points) on 4 vCPUs (AMD EPYC), summing to 86 s.", "PBEsol+U search for the lowest filling of the orbitals, 2 runs (14 atoms, 18 k-points, spin-polarised, light settings): 9 to 28 s each on 4 vCPUs (AMD EPYC).", "PBEsol+U relaxation (14 atoms, 48 k-points, spin-polarised, 7 steps): 53 s on 4 vCPUs (AMD EPYC).", "PBEsol+U single point with band energies (14 atoms, 240 k-points, bands at 40 k-points, spin-polarised): 14 s on 16 vCPUs (AMD EPYC).", "PBEsol+U single point with band energies (14 atoms, 240 k-points, bands at 11 k-points, spin-polarised): 40 s on 4 vCPUs (AMD EPYC).", "PBEsol+U DFPT permittivity and Born charges with their ground state (14 atoms, 144 k-points, spin-polarised): 1.8 min on 16 vCPUs (AMD EPYC).", "phono3py and FourPhonon, phonon Boltzmann transport with three-phonon scattering and randomly sampled four-phonon processes, after a fit of force constants to given forces (14 atoms, 567 three-phonon q-points): 2.7 min on 16 vCPUs (Intel Xeon).", "Together these used 16 vCPU-hours."]}}